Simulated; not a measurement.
{"formula": "PdSe2", "space_group": "P2_1/c", "property": "self-trapping of a carrier as a small polaron", "of": {"carrier": "electron"}, "method": {"name": "r²SCAN+rVV10 supercell at one k-point, searched from several distortions in PBEsol, with the carrier's self-interaction avoided by taking its energy from an orbital of the distorted, neutral cell and its forces from a run with a twentieth of it, and corrected for the cell's size", "program": "VASP 6.6.1, with our DFT code for the permittivities, and pydefect 0.10.1 for the correction", "known_error": "In 34 cases in oxides and halides, of which only three were free holes, it agreed with measurement on whether a carrier traps itself."}, "caution": "Some of these results are doubtful; see the notes after them.", "structure": {"cell": {"a": 4.176, "b": 5.723, "c": 5.88, "beta": 110.62}, "sites": [["Pd", "2a", 0, 0, 0], ["Se", "4e", 0.191, 0.1098, 0.6658]], "relaxed_in": "r²SCAN+rVV10", "starting_structure": "a calculated one from the Alexandria database"}, "values": {"trapping_energy_eV": null}, "ground_state": {"method": "r²SCAN+rVV10", "program": "our DFT code", "energy_above_hull_meV_per_atom": 10, "magnetic_order": "none"}, "notes_on_the_results": {"notes": ["The supercell has 48 atoms, and its images lie 10.1 Å apart. In that cell, at one mean-value k-point, away from Γ, VASP relaxed two starting distortions with PBEsol, in which none gave a state that counts as trapped, and then the likeliest of them with r²SCAN+rVV10. In r²SCAN+rVV10, at that k-point, the undistorted cell's lowest empty orbital is 51% on Pd and 49% on Se, counting only what lies within spheres about the atoms, which would miss much of it if it is s-like. The electron's level is the energy of the lowest empty orbital of the distorted, neutral cell.", "Self-trapping energy: not settled, since from one starting structure its level reached the other band edge, which a semilocal gap puts too near, and the method can't follow it there.", "No starting structure that finished left the electron localised.", "The remaining notes are on the crystal's structure and ground state.", "The crystal lies 10 meV per atom above another structure of this formula, one built by analogy with a form of PtSe₂, in space group P-3m1.", "In r²SCAN+rVV10, a gap as narrow as this crystal's is often half the real one, or less."]}, "run_times": {"this_property": ["Our DFT code, r²SCAN single point, 2 runs (6 atoms): 7 s (72 k-points) and 16 s (320 k-points) on 4 vCPUs (AMD EPYC).", "Our DFT code, r²SCAN single point with band energies (6 atoms, 162 k-points, bands at 277 k-points): 10 s on 16 vCPUs (AMD EPYC).", "Our DFT code, r²SCAN single point with band energies, 2 runs (6 atoms, 162 k-points): 10 s (bands at 15 k-points) and 12 s (bands at 44 k-points) on 4 vCPUs (AMD EPYC).", "Our DFT code, r²SCAN DFPT Γ-point phonons, permittivity and Born charges with their ground state (6 atoms, 320 k-points, further k-points of its own for the field's response): 1.8 min on 16 vCPUs (Intel Xeon)."]}}